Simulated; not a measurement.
{"series": "Mo on Mg in MgZnO₂", "what_changes": "the dopant's concentration, and with it the shape of its ordered array", "about": "These values are gathered from the members' own records, and the series may have further members that aren't given here. A pair of members is compared in the methods that have both. The methods disagree on it if two put it in opposite orders, each by more than any stated margin, and it's otherwise too close to tell if one is within that margin. Signs are counted likewise. A percentage is null where the mean size is within the margin. Agreement between methods doesn't show that they're right.", "quantities": [{"quantity": "free electrons for each dopant, with holes negative", "methods_and_checks": ["Plane-wave PAW calculations in VASP 6.6.1 (our patched build) of ordered supercells with the undoped lattice, on r²SCAN's structures (with rVV10 in a layered host), with no spin–orbit coupling. Our own script unfolds their bands onto the host's."], "members": [{"member": "3.12% of the Mg sites (6.6×10²⁰ cm⁻³)", "note": "It lowers its site's symmetry to the point group 1. Another site or form lies close, and the other methods might prefer it. In r²SCAN, TASK and LAK it has a moment. In TASK its own states pin the Fermi level, so its carriers are a rough estimate, which is very sensitive to its bonds and the k-mesh. In TASK it mixes so much with the band that its mass is rough.", "r²SCAN": 1.0, "TASK": 0.57, "LAK": 1.0}, {"member": "6.25% of the Mg sites (1.3×10²¹ cm⁻³)", "note": "It lowers its site's symmetry to the point group 1. Another site or form lies close, and the other methods might prefer it. In HSE06, r²SCAN, TASK and LAK it has a moment. In TASK its carriers are neither clearly free nor clearly bound. In TASK a band edge isn't well defined.", "HSE06": 1.0, "r²SCAN": 1.0, "LAK": 1.0}, {"member": "12.5% of the Mg sites (2.6×10²¹ cm⁻³)", "note": "It lowers its site's symmetry to the point group 1. Here the host is distorted throughout the cell, which changes its bands too. Another site or form lies close, and the other methods might prefer it. In HSE06, r²SCAN, TASK and LAK it has a moment. In HSE06, r²SCAN, TASK and LAK a band edge isn't well defined.", "HSE06": 0.0, "r²SCAN": 0.0, "TASK": 0.0, "LAK": 0.0}], "agreement": {"margin": 0.15, "all methods": {"on_each_member's_sign": {"agree": 2, "disagree": 0, "too_close_to_tell": 1}, "on_each_pair's_order": {"agree": 2, "disagree": 0, "too_close_to_tell": 1}}, "LAK against r²SCAN": {"on_each_member's_sign": {"agree": 2, "disagree": 0, "too_close_to_tell": 1}, "on_each_pair's_order": {"agree": 2, "disagree": 0, "too_close_to_tell": 1}, "mean_difference": 0.0, "mean_absolute_difference_as_percent_of_the_mean_size": 0.0, "mean_absolute_difference_in_changes_between_members_as_percent_of_their_mean_size": 0.0}, "TASK against r²SCAN": {"on_each_member's_sign": {"agree": 1, "disagree": 0, "too_close_to_tell": 1}, "on_each_pair's_order": {"agree": 1, "disagree": 0}, "mean_difference": -0.215, "mean_absolute_difference_as_percent_of_the_mean_size": 43.0, "mean_absolute_difference_in_changes_between_members_as_percent_of_their_mean_size": 43.0}, "HSE06 against r²SCAN": {"on_each_member's_sign": {"agree": 1, "disagree": 0, "too_close_to_tell": 1}, "on_each_pair's_order": {"agree": 1, "disagree": 0}, "mean_difference": 0.0, "mean_absolute_difference_as_percent_of_the_mean_size": 0.0, "mean_absolute_difference_in_changes_between_members_as_percent_of_their_mean_size": 0.0}}}, {"quantity": "the change in the gap between the host's band edges, at the undoped lattice, in eV", "methods_and_checks": ["Plane-wave PAW calculations in VASP 6.6.1 (our patched build) of ordered supercells with the undoped lattice, on r²SCAN's structures (with rVV10 in a layered host), with no spin–orbit coupling. Our own script unfolds their bands onto the host's. None of these functionals has the carriers' dynamical screening, which narrows a real doped crystal's gap, and only the hybrid has part of their exchange. The gap's narrowing by carriers missed our check: for Si in β-Ga₂O₃ and Zn in GaAs, HSE06 gave only about 12% of that inferred from measurements, and the meta-GGAs about 5%. For 11 isovalent dopants in tetrahedral hosts and In₂O₃, HSE06's change of gap, with the lattice free, always had the measured sign, and a median error of 0.02 eV, or 18% (15 to 34% in the meta-GGAs). It missed our check on the differences between one host's dopants. The array's shape matters. For 147 dopants in two shapes of cell, scaled to one concentration, r²SCAN's change of gap differed by a median of 0.012 eV (28% of it), and for one in ten by over 0.04 eV, or more than its own size. The edges are the host's own, at Γ and at Γ, and each is the mean of any states that the dopant splits, at one k-point of the cell. Its own states, a split-off one or another valley may lie further into the gap."], "members": [{"member": "3.12% of the Mg sites (6.6×10²⁰ cm⁻³)", "note": "It lowers its site's symmetry to the point group 1. Another site or form lies close, and the other methods might prefer it. In r²SCAN, TASK and LAK it has a moment. In TASK its own states pin the Fermi level, so its carriers are a rough estimate, which is very sensitive to its bonds and the k-mesh. In TASK it mixes so much with the band that its mass is rough.", "r²SCAN": -0.087, "TASK": -0.009, "LAK": 0.012}, {"member": "6.25% of the Mg sites (1.3×10²¹ cm⁻³)", "note": "It lowers its site's symmetry to the point group 1. Another site or form lies close, and the other methods might prefer it. In HSE06, r²SCAN, TASK and LAK it has a moment. In TASK its carriers are neither clearly free nor clearly bound. In TASK a band edge isn't well defined.", "HSE06": -0.127, "r²SCAN": -0.07, "LAK": 0.076}, {"member": "12.5% of the Mg sites (2.6×10²¹ cm⁻³)", "note": "It lowers its site's symmetry to the point group 1. Here the host is distorted throughout the cell, which changes its bands too. Another site or form lies close, and the other methods might prefer it. In HSE06, r²SCAN, TASK and LAK it has a moment. In HSE06, r²SCAN, TASK and LAK a band edge isn't well defined."}], "agreement": {"margin": 0.01, "all methods": {"on_each_member's_sign": {"agree": 0, "disagree": 2}, "on_each_pair's_order": {"agree": 1, "disagree": 0}}, "LAK against r²SCAN": {"on_each_member's_sign": {"agree": 0, "disagree": 2}, "on_each_pair's_order": {"agree": 1, "disagree": 0}, "mean_difference": 0.122, "mean_absolute_difference_as_percent_of_the_mean_size": 156.1, "mean_absolute_difference_in_changes_between_members_as_percent_of_their_mean_size": 276.5}}}, {"quantity": "the change in the gap once the lattice is free, in eV", "methods_and_checks": ["Plane-wave PAW calculations in VASP 6.6.1 (our patched build) of ordered supercells with the undoped lattice, on r²SCAN's structures (with rVV10 in a layered host), with no spin–orbit coupling. Our own script unfolds their bands onto the host's. None of these functionals has the carriers' dynamical screening, which narrows a real doped crystal's gap, and only the hybrid has part of their exchange. The gap's narrowing by carriers missed our check: for Si in β-Ga₂O₃ and Zn in GaAs, HSE06 gave only about 12% of that inferred from measurements, and the meta-GGAs about 5%. For 11 isovalent dopants in tetrahedral hosts and In₂O₃, HSE06's change of gap, with the lattice free, always had the measured sign, and a median error of 0.02 eV, or 18% (15 to 34% in the meta-GGAs). It missed our check on the differences between one host's dopants. The array's shape matters. For 147 dopants in two shapes of cell, scaled to one concentration, r²SCAN's change of gap differed by a median of 0.012 eV (28% of it), and for one in ten by over 0.04 eV, or more than its own size. The edges are the host's own, at Γ and at Γ, and each is the mean of any states that the dopant splits, at one k-point of the cell. Its own states, a split-off one or another valley may lie further into the gap. To that is added the undoped host's change of gap, in r²SCAN, under the strain that would free the doped cell."], "members": [{"member": "3.12% of the Mg sites (6.6×10²⁰ cm⁻³)", "note": "It lowers its site's symmetry to the point group 1. Another site or form lies close, and the other methods might prefer it. In r²SCAN, TASK and LAK it has a moment. In TASK its own states pin the Fermi level, so its carriers are a rough estimate, which is very sensitive to its bonds and the k-mesh. In TASK it mixes so much with the band that its mass is rough.", "r²SCAN": -0.087, "TASK": -0.01, "LAK": 0.011}, {"member": "6.25% of the Mg sites (1.3×10²¹ cm⁻³)", "note": "It lowers its site's symmetry to the point group 1. Another site or form lies close, and the other methods might prefer it. In HSE06, r²SCAN, TASK and LAK it has a moment. In TASK its carriers are neither clearly free nor clearly bound. In TASK a band edge isn't well defined.", "HSE06": -0.132, "r²SCAN": -0.075, "LAK": 0.071}, {"member": "12.5% of the Mg sites (2.6×10²¹ cm⁻³)", "note": "It lowers its site's symmetry to the point group 1. Here the host is distorted throughout the cell, which changes its bands too. Another site or form lies close, and the other methods might prefer it. In HSE06, r²SCAN, TASK and LAK it has a moment. In HSE06, r²SCAN, TASK and LAK a band edge isn't well defined."}], "agreement": {"margin": 0.01, "all methods": {"on_each_member's_sign": {"agree": 0, "disagree": 2}, "on_each_pair's_order": {"agree": 1, "disagree": 0}}, "LAK against r²SCAN": {"on_each_member's_sign": {"agree": 0, "disagree": 2}, "on_each_pair's_order": {"agree": 1, "disagree": 0}, "mean_difference": 0.122, "mean_absolute_difference_as_percent_of_the_mean_size": 150.6, "mean_absolute_difference_in_changes_between_members_as_percent_of_their_mean_size": 400.0}}}, {"quantity": "the Fermi level's depth into the conduction band, in eV", "methods_and_checks": ["Plane-wave PAW calculations in VASP 6.6.1 (our patched build) of ordered supercells with the undoped lattice, on r²SCAN's structures (with rVV10 in a layered host), with no spin–orbit coupling. Our own script unfolds their bands onto the host's. The rise of the absorption edge, or of the Fermi level over the valence edge, missed our check: for 10 donors in oxides and GaN, HSE06's was always above the measured one, by a median of 0.24 eV, or 82%, and the meta-GGAs' by 0.23 to 0.29 eV. It had the right order in 39 of the 41 pairs of one lab's samples that differ by over 0.05 eV. Between two shapes of cell, for 120 donors and acceptors in r²SCAN, the dopant's effect on the Fermi level differed by a median of 0.006 eV (2% of its depth), and for one in ten by over 0.04 eV (9%). Its effect on the mass differed by under 4% of the mass for nine in ten."], "members": [{"member": "3.12% of the Mg sites (6.6×10²⁰ cm⁻³)", "note": "It lowers its site's symmetry to the point group 1. Another site or form lies close, and the other methods might prefer it. In r²SCAN, TASK and LAK it has a moment. In TASK its own states pin the Fermi level, so its carriers are a rough estimate, which is very sensitive to its bonds and the k-mesh. In TASK it mixes so much with the band that its mass is rough.", "r²SCAN": 0.803, "TASK": 0.454, "LAK": 0.698}, {"member": "6.25% of the Mg sites (1.3×10²¹ cm⁻³)", "note": "It lowers its site's symmetry to the point group 1. Another site or form lies close, and the other methods might prefer it. In HSE06, r²SCAN, TASK and LAK it has a moment. In TASK its carriers are neither clearly free nor clearly bound. In TASK a band edge isn't well defined.", "HSE06": 1.066, "r²SCAN": 1.108, "LAK": 0.957}], "agreement": {"margin": 0.03, "all methods": {"on_each_member's_sign": {"agree": 2, "disagree": 0}, "on_each_pair's_order": {"agree": 1, "disagree": 0}}, "LAK against r²SCAN": {"on_each_member's_sign": {"agree": 2, "disagree": 0}, "on_each_pair's_order": {"agree": 1, "disagree": 0}, "mean_difference": -0.128, "mean_absolute_difference_as_percent_of_the_mean_size": 13.4, "mean_absolute_difference_in_changes_between_members_as_percent_of_their_mean_size": 15.1}}}, {"quantity": "the electrons' optical mass, in free electron masses", "methods_and_checks": ["Plane-wave PAW calculations in VASP 6.6.1 (our patched build) of ordered supercells with the undoped lattice, on r²SCAN's structures (with rVV10 in a layered host), with no spin–orbit coupling. Our own script unfolds their bands onto the host's. The masses missed our check against measured plasma energies: for 10 pairs of host and dopant, HSE06's median error was 32%, and the meta-GGAs' 19 to 34%. In HSE06, Mo in In₂O₃ got no mass, and counts as a miss. P in Ge was within 1%, Sn in In₂O₃ about 10% too light, C in GaAs 45% too heavy, and Nb in SrTiO₃ 65% too light. Two labs' masses for Al in ZnO themselves differ by a factor of 1.8. Between two shapes of cell, for 120 donors and acceptors in r²SCAN, the dopant's effect on the Fermi level differed by a median of 0.006 eV (2% of its depth), and for one in ten by over 0.04 eV (9%). Its effect on the mass differed by under 4% of the mass for nine in ten."], "members": [{"member": "3.12% of the Mg sites (6.6×10²⁰ cm⁻³)", "note": "It lowers its site's symmetry to the point group 1. Another site or form lies close, and the other methods might prefer it. In r²SCAN, TASK and LAK it has a moment. In TASK its own states pin the Fermi level, so its carriers are a rough estimate, which is very sensitive to its bonds and the k-mesh. In TASK it mixes so much with the band that its mass is rough.", "r²SCAN": 0.46, "TASK": 0.491, "LAK": 0.459}, {"member": "6.25% of the Mg sites (1.3×10²¹ cm⁻³)", "note": "It lowers its site's symmetry to the point group 1. Another site or form lies close, and the other methods might prefer it. In HSE06, r²SCAN, TASK and LAK it has a moment. In TASK its carriers are neither clearly free nor clearly bound. In TASK a band edge isn't well defined.", "HSE06": 0.511, "r²SCAN": 0.565, "LAK": 0.569}], "agreement": {"margin": 0.04, "all methods": {"on_each_member's_sign": {"agree": 2, "disagree": 0}, "on_each_pair's_order": {"agree": 1, "disagree": 0}}, "LAK against r²SCAN": {"on_each_member's_sign": {"agree": 2, "disagree": 0}, "on_each_pair's_order": {"agree": 1, "disagree": 0}, "mean_difference": 0.0015, "mean_absolute_difference_as_percent_of_the_mean_size": 0.5, "mean_absolute_difference_in_changes_between_members_as_percent_of_their_mean_size": 4.8}}}, {"quantity": "the electrons' optical mass over that of the undoped host's rigid bands with as many, less one, in %", "methods_and_checks": ["Plane-wave PAW calculations in VASP 6.6.1 (our patched build) of ordered supercells with the undoped lattice, on r²SCAN's structures (with rVV10 in a layered host), with no spin–orbit coupling. Our own script unfolds their bands onto the host's. Between two shapes of cell, for 120 donors and acceptors in r²SCAN, the dopant's effect on the Fermi level differed by a median of 0.006 eV (2% of its depth), and for one in ten by over 0.04 eV (9%). Its effect on the mass differed by under 4% of the mass for nine in ten."], "members": [{"member": "3.12% of the Mg sites (6.6×10²⁰ cm⁻³)", "note": "It lowers its site's symmetry to the point group 1. Another site or form lies close, and the other methods might prefer it. In r²SCAN, TASK and LAK it has a moment. In TASK its own states pin the Fermi level, so its carriers are a rough estimate, which is very sensitive to its bonds and the k-mesh. In TASK it mixes so much with the band that its mass is rough.", "r²SCAN": 5.0, "TASK": 15.0, "LAK": 4.0}, {"member": "6.25% of the Mg sites (1.3×10²¹ cm⁻³)", "note": "It lowers its site's symmetry to the point group 1. Another site or form lies close, and the other methods might prefer it. In HSE06, r²SCAN, TASK and LAK it has a moment. In TASK its carriers are neither clearly free nor clearly bound. In TASK a band edge isn't well defined.", "HSE06": 5.0, "r²SCAN": 12.0, "LAK": 13.0}], "agreement": {"margin": 8.0, "all methods": {"on_each_member's_sign": {"agree": 0, "disagree": 0, "too_close_to_tell": 2}, "on_each_pair's_order": {"agree": 0, "disagree": 0, "too_close_to_tell": 1}}, "LAK against r²SCAN": {"on_each_member's_sign": {"agree": 1, "disagree": 0, "too_close_to_tell": 1}, "on_each_pair's_order": {"agree": 0, "disagree": 0, "too_close_to_tell": 1}, "mean_difference": 0.0, "mean_absolute_difference_as_percent_of_the_mean_size": 11.8, "mean_absolute_difference_in_changes_between_members_as_percent_of_their_mean_size": null}}}, {"quantity": "the rise of the vertical absorption edge with electrons, at the undoped lattice, in eV", "methods_and_checks": ["Plane-wave PAW calculations in VASP 6.6.1 (our patched build) of ordered supercells with the undoped lattice, on r²SCAN's structures (with rVV10 in a layered host), with no spin–orbit coupling. Our own script unfolds their bands onto the host's. None of these functionals has the carriers' dynamical screening, which narrows a real doped crystal's gap, and only the hybrid has part of their exchange. The rise of the absorption edge, or of the Fermi level over the valence edge, missed our check: for 10 donors in oxides and GaN, HSE06's was always above the measured one, by a median of 0.24 eV, or 82%, and the meta-GGAs' by 0.23 to 0.29 eV. It had the right order in 39 of the 41 pairs of one lab's samples that differ by over 0.05 eV."], "members": [{"member": "3.12% of the Mg sites (6.6×10²⁰ cm⁻³)", "note": "It lowers its site's symmetry to the point group 1. Another site or form lies close, and the other methods might prefer it. In r²SCAN, TASK and LAK it has a moment. In TASK its own states pin the Fermi level, so its carriers are a rough estimate, which is very sensitive to its bonds and the k-mesh. In TASK it mixes so much with the band that its mass is rough.", "r²SCAN": 0.719, "TASK": 0.443, "LAK": 0.711}, {"member": "6.25% of the Mg sites (1.3×10²¹ cm⁻³)", "note": "It lowers its site's symmetry to the point group 1. Another site or form lies close, and the other methods might prefer it. In HSE06, r²SCAN, TASK and LAK it has a moment. In TASK its carriers are neither clearly free nor clearly bound. In TASK a band edge isn't well defined.", "HSE06": 0.939, "r²SCAN": 1.037, "LAK": 1.029}], "agreement": {"margin": 0.03, "all methods": {"on_each_member's_sign": {"agree": 2, "disagree": 0}, "on_each_pair's_order": {"agree": 1, "disagree": 0}}, "LAK against r²SCAN": {"on_each_member's_sign": {"agree": 2, "disagree": 0}, "on_each_pair's_order": {"agree": 1, "disagree": 0}, "mean_difference": -0.008, "mean_absolute_difference_as_percent_of_the_mean_size": 0.9, "mean_absolute_difference_in_changes_between_members_as_percent_of_their_mean_size": 0.0}}}, {"quantity": "the lattice's mean linear strain over the dopants' density, in Å³", "methods_and_checks": ["r²SCAN in VASP 6.6.1 (our patched build): the stress of an ordered supercell, relaxed at the undoped lattice, over the host's stiffness. Against measured lattices, for 17 dopants in Si, Ge, diamond, GaAs, GaSb and two oxides, the median error in the strain over the dopants' density was 0.25 Å³, or 9%, with every sign right, which passed our check. In those oxides, Nb's in SrTiO₃ was 1% too large, and Sn's in In₂O₃ 37% too small. It has no layered host."], "members": [{"member": "3.12% of the Mg sites (6.6×10²⁰ cm⁻³)", "note": "It lowers its site's symmetry to the point group 1. Another site or form lies close, and the other methods might prefer it. In r²SCAN, TASK and LAK it has a moment. In TASK its own states pin the Fermi level, so its carriers are a rough estimate, which is very sensitive to its bonds and the k-mesh. In TASK it mixes so much with the band that its mass is rough.", "r²SCAN": 2.56}, {"member": "6.25% of the Mg sites (1.3×10²¹ cm⁻³)", "note": "It lowers its site's symmetry to the point group 1. Another site or form lies close, and the other methods might prefer it. In HSE06, r²SCAN, TASK and LAK it has a moment. In TASK its carriers are neither clearly free nor clearly bound. In TASK a band edge isn't well defined.", "r²SCAN": 2.62}, {"member": "12.5% of the Mg sites (2.6×10²¹ cm⁻³)", "note": "It lowers its site's symmetry to the point group 1. Here the host is distorted throughout the cell, which changes its bands too. Another site or form lies close, and the other methods might prefer it. In HSE06, r²SCAN, TASK and LAK it has a moment. In HSE06, r²SCAN, TASK and LAK a band edge isn't well defined.", "r²SCAN": 2.22}]}]}